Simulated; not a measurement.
{"film": "fluorosilicate glass (SiOF) with 7% F", "guest": "Pb", "charge": "+1", "method": "Plane-wave PAW DFT in our DFT code, at Γ, in fixed periodic cells with one added atom of the guest. Many starts were proposed by a learned potential, and r²SCAN found every structure here, with a cutoff of 330 eV, coarse grids and a held total spin. Energies are single points at those structures, with a free spin and the program's search for lower electronic states, in r²SCAN, r²SCAN+rVV10 and PBEsol at 570 eV, and in HSE06 and DD-PBE0 at 510 eV. (The cutoffs are smooth, and the program's warnings quote their upper ends, 10% higher.) Another method may prefer another site, spin or path than r²SCAN's. DD-PBE0 is PBE0 with 1/ε∞ of exact exchange, here 0.48. A full shell with a wide gap was tested for a magnetic state only in r²SCAN. There is no spin–orbit coupling, and no thermal or zero-point term. A cell's highest filled and lowest empty Kohn–Sham levels are given where they lie at the guest, shifted for its images, which can put them outside the gap.", "cells": "The film is modelled by 5 periodic cells, with no surface, which were chosen from 12 for a low energy and a wide gap. Each was built from chosen groups, with no dangling bond, by Wooten, Winer and Weaire's bond switching on our own rough springs, at a chosen 2.1 g/cm³, so its chemistry is assumed, and a deposited film has more defects. The learned potential PET-MAD-S 1.6 then relaxed each, with or without a brief anneal, and kept whichever of 50 or more local disturbances lowered it, and r²SCAN+rVV10 relaxed it to zero stress. This record uses 3 of them.", "check_against_measurements": "This film and charge haven't been checked. In the method's main check, which it missed, singly charged ions' barriers in SiO₂ and As₂Se₃ were about a quarter too low. Six looser comparisons were from 56% too low to 31% too high, and four disputed or doubtful measurements were missed by factors of 2 to 9.", "known_errors": "Cells' barriers scatter by a median 21% of their mean. A missed chain leaves a barrier too high, and a missed site too low. Searched twice as hard from another seed, 11 barriers under 2.8 eV moved by a mean of 7% (37% at worst). Higher ones are usually too high: 11 moved by a mean of 12% (39% at worst), mostly downwards. The RPA, at r²SCAN's structures, differed from 113 full shells' barriers by a mean of 4%, and VASP's r²SCAN from 14 barriers by 1%. In cells four times as large, 9 barriers at charge +1 moved by a mean of 1.4%, and 3 other saddles weren't found again. Real films have rarer and deeper traps, and other defects, than a few small cells do.", "film_alone": {"atoms_in_a_cell": {"Si": 36, "F": 8, "O": 68}, "density_g_per_cm3": 2.2, "r²SCAN_permittivity_at_Γ_as_a_median_of_three_cells": {"static": 3.58, "optical": 2.07}, "gap_at_Γ_eV": {"r²SCAN": 6.57, "r²SCAN+rVV10": 6.45, "PBEsol": 5.86, "HSE06": 7.68, "DD-PBE0": 10.86}}, "definitions": "A cell's barrier is the highest top on the lowest chain of hops found that takes the guest from its lowest site to a site at least 10 Å away, and counts from the lowest site. The search, in r²SCAN, pulled the guest from the low sites in many directions, ran elastic bands between some of them, converged the saddles that mattered, and relaxed to both sides of each. The other methods were run only at the first site and r²SCAN's one or two highest tops, so they can miss their own highest. It's that atom's own barrier, with no field and no other defect. The charge is the whole cell's, and the barrier has no correction for its images. The film's strain energy is that of its atoms as they stand, with the guest taken away, over the untouched film. Its lasting change compares the last site with the first, each emptied and relaxed. Two of the film's atoms count as bonded up to 0.33 Å over their covalent radii's sum, unless both are Si, Ge, B or P and they share two or more N, O or C neighbours. A bond is listed as broken or made only if their distance also changes by over 0.5 Å, and a metal's contacts with metals, Si or Ge aren't listed.", "this_charge's_mean_energy_over_the_stablest_at_mid-gap_eV": {"r²SCAN": 0.0, "HSE06": 0.0}, "mean_barrier_eV": {"r²SCAN": 1.21, "r²SCAN+rVV10": 1.19, "PBEsol": 1.06, "HSE06": 1.29, "DD-PBE0": 1.25}, "methods_spread_percent_of_r²SCAN's": 19, "methods_agree_on_the_cells'_order": false, "rates": {"about": "log₁₀ of the rate a second of such a move, from each method's mean barrier, with an assumed prefactor of 10¹³ a second, no field, and the film and the charge unchanged. An error of 0.2 eV is 1.5 powers of ten at 400 °C.", "100 °C": {"r²SCAN": -3.3, "r²SCAN+rVV10": -3.1, "PBEsol": -1.3, "HSE06": -4.4, "DD-PBE0": -3.9, "r²SCAN's_slowest_and_fastest_cells": [-5.5, -1.9]}, "400 °C": {"r²SCAN": 3.9, "r²SCAN+rVV10": 4.1, "PBEsol": 5.1, "HSE06": 3.3, "DD-PBE0": 3.6, "r²SCAN's_slowest_and_fastest_cells": [2.7, 4.8]}}, "by_cell": {"cell 1": {"search": "200 pulls and 6 bands met 30 sites and 7 converged saddles, in 4,518 force calls, of which the last 3,654 gained little or nothing.", "barrier_eV": {"r²SCAN": 1.1, "r²SCAN+rVV10": 1.06, "PBEsol": 0.94, "HSE06": 1.22, "DD-PBE0": 1.2}, "r²SCAN": {"lowest_site": {"film's_bonds_changed": "none", "neighbours_Å": "O 2.70", "guest's_Bader_charge_e": 0.93, "cell's_moment_μB": 1.0, "guest's_Hirshfeld_moment_μB": 0.78, "highest_filled_level": {"over_the_film's_valence_edge_eV": 2.85, "share_on_the_guest": 0.71}, "lowest_empty_level": {"over_the_film's_valence_edge_eV": 4.31, "share_on_the_guest": 0.6}, "film's_strain_energy_eV": 0.34, "atoms_within_3.6_Å_of_the_guest_xyz": "O -0.30 -2.63 -0.56; F 0.79 0.29 -2.69; O -1.95 0.37 2.02; F 0.25 2.79 -0.70; O -0.71 -1.83 2.44; O -1.77 -1.31 -2.30; Si -1.43 -2.79 -1.75"}, "highest_top": {"distance_from_the_lowest_site_Å": 9.0, "film's_bonds_changed_since_then": "none", "neighbours_Å": "O 2.54, F 2.55, O 2.63", "guest's_Bader_charge_e": 0.87, "cell's_moment_μB": 1.0, "guest's_Hirshfeld_moment_μB": 0.76, "highest_filled_level": {"over_the_film's_valence_edge_eV": 3.11, "share_on_the_guest": 0.7}, "lowest_empty_level": {"over_the_film's_valence_edge_eV": 4.81, "share_on_the_guest": 0.63}, "film's_strain_energy_eV": 0.95, "atoms_within_3.6_Å_of_the_guest_xyz": "O -2.12 0.16 -1.39; F 0.80 2.38 -0.45; O -1.78 -1.93 -0.01; O 1.22 -0.14 2.55; O -0.98 -1.42 2.39; O 3.03 -0.59 0.79; Si -2.49 -1.44 -1.38; Si 2.66 0.41 2.03; O 2.43 1.92 1.48; Si -1.95 -2.41 1.55; Si 1.49 3.07 0.83; Si 0.35 -1.29 3.30"}, "hops": [{"top_eV": 0.47, "neighbours_at_the_top_Å": "O 2.58, O 2.71", "next_site_eV": 0.31, "neighbours_there_Å": "O 2.66, O 2.69", "guest_moves_Å": 5.4, "film's_largest_move_Å": 0.4, "lesser_sites_passed": 2}, {"top_eV": 1.1, "neighbours_at_the_top_Å": "O 2.54, F 2.55, O 2.63", "next_site_eV": 0.13, "neighbours_there_Å": "O 2.67, O 2.68, O 2.70", "guest_moves_Å": 5.7, "film's_largest_move_Å": 0.2, "lesser_sites_passed": 1}], "film's_bonds_changed_at_the_end": "none", "lasting_change_in_the_film_eV": 0.0}}, "cell 2": {"search": "168 pulls and 0 bands met 31 sites and 4 converged saddles, in 4,155 force calls, of which the last 3,652 gained little or nothing.", "barrier_eV": {"r²SCAN": 1.17, "r²SCAN+rVV10": 1.15, "PBEsol": 1.01, "HSE06": 1.21, "DD-PBE0": 1.1}, "r²SCAN": {"lowest_site": {"film's_bonds_changed": "none", "neighbours_Å": "F 2.61", "guest's_Bader_charge_e": 0.9, "cell's_moment_μB": 1.0, "guest's_Hirshfeld_moment_μB": 0.79, "highest_filled_level": {"over_the_film's_valence_edge_eV": 2.68, "share_on_the_guest": 0.74}, "lowest_empty_level": {"over_the_film's_valence_edge_eV": 4.21, "share_on_the_guest": 0.59}, "film's_strain_energy_eV": 0.37, "atoms_within_3.6_Å_of_the_guest_xyz": "F 0.68 2.09 -1.41; O -1.87 0.22 -2.12; O 2.28 -0.43 1.64; O -2.12 -1.96 -0.75; O 0.61 -2.29 2.24; O 2.02 2.09 1.55; Si -2.15 -1.39 -2.27; O 2.87 0.89 -1.87"}, "highest_top": {"distance_from_the_lowest_site_Å": 4.6, "film's_bonds_changed_since_then": "none", "neighbours_Å": "F 2.37, O 2.48, O 2.60", "guest's_Bader_charge_e": 0.87, "cell's_moment_μB": 1.0, "guest's_Hirshfeld_moment_μB": 0.75, "highest_filled_level": {"over_the_film's_valence_edge_eV": 3.21, "share_on_the_guest": 0.68}, "lowest_empty_level": {"over_the_film's_valence_edge_eV": 4.87, "share_on_the_guest": 0.61}, "film's_strain_energy_eV": 1.02, "atoms_within_3.6_Å_of_the_guest_xyz": "F 2.14 -0.26 0.98; O 0.04 0.62 -2.40; O -2.35 0.78 0.78; O -1.01 -0.67 2.44; O -2.48 0.63 -1.83; Si -1.41 0.03 -2.90; Si -2.15 0.48 2.37; O 2.57 1.06 -1.81; F 1.64 -2.29 -1.82; Si -2.98 1.50 -0.55; Si 2.38 -1.47 2.01; O 1.01 -2.18 2.47; O -1.38 -1.56 -2.78; Si 1.43 1.35 -2.91"}, "hops": [{"top_eV": 1.17, "neighbours_at_the_top_Å": "F 2.37, O 2.48, O 2.60", "next_site_eV": 0.07, "neighbours_there_Å": "none (the nearest is F at 2.64)", "guest_moves_Å": 6.8, "film's_largest_move_Å": 0.5, "lesser_sites_passed": 2}, {"top_eV": 0.38, "neighbours_at_the_top_Å": "none (the nearest is O at 2.84)", "next_site_eV": 0.0, "neighbours_there_Å": "F 2.61", "guest_moves_Å": 5.6, "film's_largest_move_Å": 0.5, "lesser_sites_passed": 1}], "film's_bonds_changed_at_the_end": "none", "lasting_change_in_the_film_eV": 0.0}}, "cell 3": {"search": "203 pulls and 5 bands met 33 sites and 13 converged saddles, in 5,360 force calls, of which the last 3,665 gained little or nothing.", "barrier_eV": {"r²SCAN": 1.37, "r²SCAN+rVV10": 1.35, "PBEsol": 1.22, "HSE06": 1.44, "DD-PBE0": 1.44}, "r²SCAN": {"lowest_site": {"film's_bonds_changed": "none", "neighbours_Å": "O 2.64, O 2.69", "guest's_Bader_charge_e": 0.87, "cell's_moment_μB": 1.0, "guest's_Hirshfeld_moment_μB": 0.77, "highest_filled_level": {"over_the_film's_valence_edge_eV": 2.74, "share_on_the_guest": 0.72}, "lowest_empty_level": {"over_the_film's_valence_edge_eV": 4.33, "share_on_the_guest": 0.59}, "film's_strain_energy_eV": 0.38, "atoms_within_3.6_Å_of_the_guest_xyz": "O 2.20 -0.37 -1.41; O 2.03 1.75 -0.10; O -2.06 -1.85 -0.31; O -2.16 -0.55 1.85; O -0.66 1.52 2.56; F -0.69 -2.06 -2.41; Si 3.04 1.01 -1.16; Si -2.52 -2.02 1.24; O 0.28 3.33 0.95; Si -1.67 0.35 3.12; Si -2.19 -2.09 -1.91"}, "highest_top": {"distance_from_the_lowest_site_Å": 7.6, "film's_bonds_changed_since_then": "none", "neighbours_Å": "F 2.41, O 2.54", "guest's_Bader_charge_e": 0.91, "cell's_moment_μB": 1.0, "guest's_Hirshfeld_moment_μB": 0.69, "highest_filled_level": {"over_the_film's_valence_edge_eV": 3.06, "share_on_the_guest": 0.62}, "lowest_empty_level": {"over_the_film's_valence_edge_eV": 4.25, "share_on_the_guest": 0.54}, "film's_strain_energy_eV": 0.92, "atoms_within_3.6_Å_of_the_guest_xyz": "F 0.17 -2.18 -1.03; O 1.28 1.74 -1.33; O 0.59 2.49 0.98; O 1.36 -0.16 2.73; O -1.12 -1.03 2.75; F -3.18 -0.19 -0.29; O 1.61 -0.30 -2.89; Si 1.47 2.98 -0.28; O -2.00 2.50 1.10; Si -0.09 0.06 3.40; Si 1.24 1.28 -2.91; O -2.10 -1.63 -2.17; Si -0.67 2.73 1.98; Si -1.20 -2.83 -1.59; O 3.26 0.76 0.95; O -0.58 1.56 3.08"}, "hops": [{"top_eV": 0.32, "neighbours_at_the_top_Å": "O 2.58", "next_site_eV": 0.17, "neighbours_there_Å": "O 2.71", "guest_moves_Å": 2.9, "film's_largest_move_Å": 0.2}, {"top_eV": 0.32, "neighbours_at_the_top_Å": "O 2.57", "next_site_eV": 0.09, "neighbours_there_Å": "O 2.70", "guest_moves_Å": 2.5, "film's_largest_move_Å": 0.3, "lesser_sites_passed": 1}, {"top_eV": 0.34, "neighbours_at_the_top_Å": "O 2.68", "next_site_eV": 0.12, "neighbours_there_Å": "O 2.64", "guest_moves_Å": 4.7, "film's_largest_move_Å": 0.3, "lesser_sites_passed": 1}, {"top_eV": 1.37, "neighbours_at_the_top_Å": "F 2.41, O 2.54", "next_site_eV": 1.16, "neighbours_there_Å": "F 2.55, O 2.62, O 2.67", "guest_moves_Å": 4.8, "film's_largest_move_Å": 0.4, "lesser_sites_passed": 1}, {"top_eV": 1.31, "neighbours_at_the_top_Å": "O 2.47, F 2.54, O 2.67, O 2.67", "next_site_eV": 0.23, "neighbours_there_Å": "O 2.72", "guest_moves_Å": 4.0, "film's_largest_move_Å": 0.5}], "film's_bonds_changed_at_the_end": "none", "lasting_change_in_the_film_eV": 0.0}}}, "run_times": ["further relaxations at one charge, in r²SCAN at the searches' cutoff, in our DFT code, 3 runs (113 atoms): 105 to 127 s each on one H100.", "a stretch of the search for hops, in r²SCAN at the searches' cutoff, in our DFT code, 3 runs (113 atoms): 1,226 to 1,558 s each on one H100.", "single points in r²SCAN, with the search for lower states, in our DFT code, 7 runs (112 to 113 atoms): 87 to 1,289 s each on 8 vCPUs (AMD EPYC 9755, Intel Xeon).", "single points in r²SCAN, then r²SCAN+rVV10, then PBEsol, with the search for lower states, in our DFT code, 7 runs (113 atoms): 260 to 781 s each on 8 vCPUs (Intel Xeon).", "single points in HSE06, then DD-PBE0, with the search for lower states, in our DFT code, 7 runs (113 atoms): 24 to 35 s each on one H100.", "relaxations of the film with the guest taken out, in r²SCAN at the searches' cutoff, in our DFT code, 3 runs (112 atoms): 125 to 451 s each on 4 vCPUs (AMD EPYC 9755, Intel Xeon)."]}